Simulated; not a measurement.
{"formula": "W2MnB2", "space_group": "Immm", "property": "plasma frequency and Fermi velocity", "method": {"name": "r²SCAN", "program": "The DFT code and BoltzTraP2 26.3.1", "known_error": "In our tests on 28 metals, its plasma frequencies missed the measured ones by 13% in the median and were mostly too high, most of all in the magnets Fe and FeSn, at 1.7 and 2.6 times the measured."}, "notes": ["BoltzTraP2 interpolated the bands from 1718 irreducible k-points. The sums over the Fermi surface are at 300 K, without spin–orbit coupling. The plasma frequency is Drude's, unscreened. All electrons are taken to have one mean free path λ, which isn't calculated. Correlations that make electrons heavier are left out.", "These are the figures of the magnetic order that is given, and can change much with that order.", "The remaining notes are on the crystal's structure and ground state.", "r²SCAN can give a metal moments that are too large, or that the real one lacks, and can choose the wrong order."], "structure": {"cell": {"a": 3.163, "b": 4.692, "c": 7.083}, "sites": [["W", "4i", 0, 0, 0.2957], ["Mn", "2b", 0, 0.5, 0.5], ["B", "4g", 0, 0.3053, 0]], "relaxed_in": "r²SCAN", "starting_structure": "a calculated one from the Alexandria database"}, "values": {"plasma_frequency_eV": 4.97, "rms_fermi_velocity_1e5_m_per_s": 4.61, "resistivity_times_mean_free_path_1e-16_ohm_m2": 9.87, "lowest_plasma_frequency_eV": 4.74, "highest_plasma_frequency_eV": 5.19, "resistivity_times_mean_free_path_along_best_axis_1e-16_ohm_m2": 9.21, "resistivity_times_mean_free_path_along_worst_axis_1e-16_ohm_m2": 10.4, "spin_polarisation_of_current_percent": -24}, "ground_state": {"method": "r²SCAN", "program": "dft", "energy_above_hull_meV_per_atom": 50, "magnetic_order": "ferromagnetic"}, "notes_on_the_results": {"notes": ["The plasma frequency is 5.19 eV along b, 4.98 along c and 4.74 along a, with a root mean square of 4.97.", "The resistivity times λ is 9.21 × 10⁻¹⁶ Ω m² along b, 10.1 along c and 10.4 along a, with a harmonic mean of 9.87.", "The mean plasma frequency is 3.06 eV for the majority spin and 3.92 eV for the minority spin, which add in squares. In these sums the two spins have 0.23 and 0.24 states per eV and atom, with root-mean-square velocities of 4.07 and 5.07 × 10⁵ m/s. With one relaxation time, the current's spin polarisation is 24%, in favour of the minority spin.", "The remaining notes are on the crystal's structure and ground state.", "The crystal lies 50 meV per atom above another structure of this formula, a measured one (COD 1510759) in space group P4/mbm."]}, "run_times": {"this_property": ["r²SCAN single point with band energies, 6 runs (5 atoms, 2,048 k-points, spin-polarised): from 7 s (bands at 320 k-points) to 13 s (bands at 677 k-points) on 16 vCPUs, summing to 54 s.", "BoltzTraP2, band interpolation and Boltzmann transport, 3 runs (5 atoms, 7 bands): from 11 s (244 irreducible k-points) to 23 s (1,718 irreducible k-points) on 4 vCPUs (Intel Xeon), summing to 47 s.", "Together these used 18 vCPU-minutes."]}}